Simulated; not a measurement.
{"title": "A matched pair for the selective deposition of In₂O₃: InMe₃, with no inhibitor, on Mo(110) and on SiO₂", "precursor": "InMe₃ [trimethylindium]", "series": ["Selective deposition: each precursor, with no inhibitor, on two surfaces. The first is bare Mo(110), and the second is amorphous SiO₂ with 4.1 OH per nm²"], "method": "Plane-wave PAW DFT, on periodic slabs. Learned potentials quenched any glass and proposed the poses and paths, and r²SCAN+rVV10 refined the lowest, so it gives the structures, bond lengths and charges. The other functionals' energies are single points on those structures, with hybrids only where the slab has a gap. A lower pose or path may exist, and only a few sorts of first reaction were searched.", "known_errors": "Such calculations failed our test of whether they predict a measured selectivity. A kinetic rule, which we fixed beforehand, turned their energies into a call of growth on one surface, on the other, or with no selectivity. It was right for 22 of 50 published cases (44%), where always saying “no selectivity” is right for 25. Of the 25 selective cases it got 6 and had 3 backwards, and it called 9 of the other 25 selective. Where all the functionals agreed it was right for 19 of 38. On 24 further cases it got 11, as does that same guess. This tests the slabs, the energies and that rule together, and says nothing of any one energy's accuracy. The simpler comparisons of rates that are given here weren't tested themselves, and neither they nor the methods' agreement should be read as a forecast of whether or where a film grows. Each surface is one small, ideal patch, which is taken to stay as it is. A rate is that of the most reactive site that was found, however scarce, so a face with few such sites can seem as reactive as one with many. Steps, grain boundaries, dirt, later reactions, the precursor's decomposition in the gas and the growth of nuclei are left out, so a ratio of first steps' rates isn't a film's selectivity. This method's transition states missed our check against measurements: r²SCAN+rVV10 put 18 of 19, mostly of small molecules on silicon and metals, lower against the gas than experiments do, and was off by 0.38 eV on average (76% of their mean size, or 3.7 decades in a rate at 250 °C), and rev-vdW-DF2 by 0.30 eV (59%). A second check judged r²SCAN+rVV10's mean errors by pass marks that we fixed beforehand. Its measurements are mostly of small molecules, and its desorptions mostly of weakly bound ones, near 200 K. The 55 free-energy barriers to desorption from metals were 22% off, mostly too high, which passes, but is no better than guessing one value for all (rev-vdW-DF2 was 30% off, mostly too low, and misses). Without Au and Ag r²SCAN+rVV10's error is 32%, which would miss. The 31 on bare oxides and graphite were 18% off, which passes (rev-vdW-DF2 was 29% off, and misses). The 20 prefactors of desorption were 1.5 decades off, mostly too high, which only just passes, but is no better than guessing one value for all. The 16 free-energy barriers to a first reaction on metals were 26% off, mostly too low, which misses (rev-vdW-DF2 was 26% off, mostly too low, and misses). The 14 free-energy barriers to a layer's decomposition on metals were 51% off, mostly too high, which misses, and is no better than guessing one value for all (rev-vdW-DF2 was 50% off, and misses). The worst was four times too high, in a perfect layer that left its fragments no free site, and 3 more layers gave no value. The 10 chances that a precursor reacts at a collision were 4.2 decades off, too high in 8, which misses, and is no better than guessing one value for all (rev-vdW-DF2 was 4.0 decades off, too high in 8, and misses). About half of those references are our estimates from the dose that saturates a face, whereas the calculation is for its best site. The 12 chances that H₂ or CH₄ reacts at a collision with a metal were 1.6 decades off, too high in 12, which passes (rev-vdW-DF2 was 1.0 decades off, too high in 10, and passes). The 43 full layers' densities were 27% off, which misses. On metals the outcome was right for 42 of 43 molecules that react on heating, and 18 of 27 that leave whole, which misses. Another 5 of its slowest cases hadn't ended. No rate was checked for a precursor of Mo, Ru or Hf, on a native oxide, or for any precursor on a layer. The SiO₂ slab isn't in its lowest form. The values here count from the slab as it was prepared, unless they say otherwise.", "definitions": "Energies are electronic ones, in eV, with no zero-point term. A binding energy, a top and a reaction energy count from the surface and the molecule apart, and are negative where they lie lower. A reaction's top is its highest saddle, or what stands in for one, and its products may lie higher still. Its barrier is that top above the whole molecule's bound state, as it's given. No barrier was searched between that state and the gas or a path's start, so the desorption barrier is taken as the binding's size. A reaction's values are those of the site where its path was followed, and its product may lie lower at another. A table of the fastest reaction's rates takes each method's own fastest at each temperature. A star marks what is bound to the surface, and ·H a molecule or ligand that has taken up a hydrogen.", "rates": {"about": "Rates are by transition-state theory, from each named method's energies on r²SCAN+rVV10's structures, with a value for each temperature. The spread is the range of the methods' logarithms. rev-vdW-DF2 and optB88-vdW are close kin, so their agreement shows little. Gases are ideal, with their translation, rigid rotation, symmetry number and spin. Calculated vibrations are r²SCAN+rVV10's harmonic ones, of the whole molecule and of the surface's light atoms that it engages. A small imaginary one counts as real, and any under 50 cm⁻¹ is raised to that. Every site is taken to cover 0.2 nm², to match the calculated one, to ignore its neighbours and to trap each molecule that strikes it while it's empty. Desorption follows from that by detailed balance. “At once” marks a constant over kT/h, about 10¹³ s⁻¹, where this theory fails and no spread is given. A reaction's rate is how fast an unreacted site is converted for good, if that were its only reaction. A product can fall back until its by-product leaves, or until a further step uses it up, which is assumed to take a second. Only the time that a site spends unreacted is counted, so a rate can exceed that step's. A reaction with no barrier, whose product lies below the bound molecule, is taken straight from the gas, with no wait as that molecule, so its rate is an upper limit. The rate includes the wait for a molecule, so it can't exceed the collisions, and methods that all reach that limit may still differ on the barrier. Tunnelling, other conformers and a weakly bound molecule's free gliding are left out, so the spread isn't the whole error. These are single steps on an ideal face, and not rates of growth.", "celsius": [150, 250, 350], "pressures_Pa": {"precursor": 10}}, "surfaces": {"Mo(110)": {"is": "bare Mo(110)", "work_function_eV": {"r²SCAN+rVV10": 4.74}}, "SiO₂": {"is": "amorphous SiO₂ with 4.1 OH per nm²", "note": "This is one patch of 1.5 nm² of one glass, whose sites differ from each other and from other patches'. It has strained small rings, and hollows about 5 Å deep.", "slab's_band_edges_from_the_vacuum_eV": {"r²SCAN+rVV10": {"highest_filled": -8.15, "lowest_empty": -1.93}, "HSE06-D3(BJ)": {"highest_filled": -9.09, "lowest_empty": -1.75}}}}, "precursor_on_the_clean_surfaces": {"SiO₂": {"cell": "1.45 nm², 101 atoms before the gas, 1×1 k-points and 540 eV", "whole_molecule": {"held_by": "1 bond between its In and the face's O", "shortest_distances_Å": {"its In to the face's O": 2.47}, "bader_charge_of_the_bound_molecule_e": 0.03, "binding_energy_eV": {"r²SCAN+rVV10": -0.85, "rev-vdW-DF2": -0.62, "optB88-vdW": -0.82, "HSE06-D3(BJ)": -0.8, "ωB97M-V": -0.85, "spread": "0.23 eV (27%)"}, "vibrations": "calculated", "desorption": {"log10_prefactor_per_second_at_250_C": 17.9, "log10_rate_constant_per_second": {"r²SCAN+rVV10": [9.2, 10.9, 12.0], "rev-vdW-DF2": [11.9, "at once", "at once"], "optB88-vdW": [9.6, 11.2, 12.3], "HSE06-D3(BJ)": [9.8, 11.4, 12.4], "ωB97M-V": [9.2, 10.9, 12.0], "spread": [2.7, null, null]}}}, "fastest_reaction_by_r²SCAN+rVV10_at_250_C": {"equation": "O–H* + InMe₃ → O–InMe₂* + CH₄", "sort": "exchange of its Me with the face's O–H", "lengths_at_its_top_Å": {"O–H, parting": 1.18, "In–C, parting": 2.36, "H–C, forming": 1.48, "In–O, forming": 3.19}, "barrier_eV": {"r²SCAN+rVV10": 0.23, "rev-vdW-DF2": 0.13, "optB88-vdW": 0.14, "HSE06-D3(BJ)": 0.23, "ωB97M-V": 0.44, "spread": "0.31 eV (135%)"}, "top_eV": {"r²SCAN+rVV10": -0.62, "rev-vdW-DF2": -0.5, "optB88-vdW": -0.67, "HSE06-D3(BJ)": -0.57, "ωB97M-V": -0.41, "spread": "0.26 eV (42%)"}, "reaction_energy_with_the_by_product_in_the_gas_eV": {"r²SCAN+rVV10": -1.96, "rev-vdW-DF2": -1.82, "optB88-vdW": -2.0, "HSE06-D3(BJ)": -1.85, "ωB97M-V": -1.85, "spread": "0.18 eV (9%)"}, "desorption_barrier_of_the_by_product_eV": {"r²SCAN+rVV10": 0.15, "rev-vdW-DF2": 0.12, "optB88-vdW": 0.19, "HSE06-D3(BJ)": 0.16, "ωB97M-V": 0.16, "spread": "0.07 eV (47%)"}, "vibrations": "calculated", "log10_prefactor_per_second_at_250_C": 12.7}, "log10_rate_of_the_fastest_reaction_per_site_per_second": {"r²SCAN+rVV10": [4.3, 4.2, 3.8], "rev-vdW-DF2": [4.2, 3.7, 3.0], "optB88-vdW": [4.3, 4.2, 4.0], "HSE06-D3(BJ)": [4.3, 4.1, 3.5], "ωB97M-V": [3.8, 2.9, 2.3], "spread": [0.5, 1.3, 1.7]}}}, "comparison": {"about": "These are calculated steps on ideal slabs, and no forecast of whether or where a film grows, even where the methods agree. A rule that we built on such steps called 22 of 50 published cases of selective deposition rightly (44%), where always saying “no selectivity” gets 25. What follows comes from the same states as the rates above. The precursor's uptake is how often an empty site gains it for at least a second. Where the bound molecule stays that long, every collision is assumed to count, less any that a calculated saddle before that state turns back. Otherwise it's the collisions times the chance of its likeliest reaction that leaves its central atom there. It has a range where a product can fall back or carry that atom off, or where the whole molecule, if it ignored its neighbours, would fill most sites but leaves within a second, as the further step that uses that state up takes a second or no time. Where r²SCAN+rVV10 has a by-product leave within that second, its calculated exit is the further step, and gives no range.", "log10_of_the_precursor's_uptake_on_Mo(110)_over_that_on_SiO₂": {"r²SCAN+rVV10": [0.0, 0.1, 0.4], "rev-vdW-DF2": [0.1, 0.6, 1.2], "optB88-vdW": [0.0, 0.0, 0.2], "spread": [0.1, 0.6, 1.0]}, "at_250_C": "By r²SCAN+rVV10, on Mo(110) the precursor is taken up by reacting (InMe₃ → InCH₃* + CH₃* + CH₃*, in which further bonds part too), at about 10^4 s⁻¹. On Mo(110) DFT didn't search for a barrier on the way to that path's start, so the rate may be too high. On SiO₂ the precursor is taken up by reacting (O–H* + InMe₃ → O–InMe₂* + CH₄), at about 10^4 s⁻¹. Its calculated uptake is within tenfold on the two by all 3 methods. It's over 1 s⁻¹ on both by all 3 methods."}, "run_times": {"about": "Measured hours of all the calculations that this pair draws on, most of which other records share. A card is a GPU.", "programs": ["dft", "dft", "PET-MAD-S 1.6.0", "simple-dftd3 1.7"], "r²SCAN+rVV10": {"core_hours": 206.87}, "rev-vdW-DF2": {"core_hours": 8.94}, "optB88-vdW": {"core_hours": 5.75}, "HSE06-D3(BJ)": {"core_hours": 7.1}, "ωB97M-V": {"core_hours": 18.04, "card_hours": 0.01}, "searches, and other runs": {"core_hours": 61.28, "card_hours": 0.04}}}